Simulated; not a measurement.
{"film": "hydrogenated amorphous silicon carbonitride (SiCN:H) with 39% H", "gas": "H₂S", "bond": "Si–N", "reaction": "Si–N + H₂S → Si–SH + H–N", "method": "Plane-wave PAW DFT in VASP 6.6.1, at Γ, in fixed periodic cells with one molecule and no spin. The learned potential PET-MAD, with D3(BJ), proposed paths from each bond's roomiest sides, chose the bonds that DFT repeats, and chose the optimiser's steps. r²SCAN+rVV10 converged every minimum and saddle on its own forces at 400 eV, and relaxed down both sides of each saddle. Vibrations, and the energies that an outcome or a doubt quotes, are also at those settings. The other energies are single points at those structures, at 600 eV and with harder PAW datasets for most non-metals, in r²SCAN+rVV10, r²SCAN, rev-vdW-DF2 and PBE0-D3(BJ), of which the last three may prefer other structures. The top and the products were also tried as a triplet and with opposed spins, in r²SCAN+rVV10.", "cells": "The film is modelled by 5 periodic cells, with no surface, which were chosen from 12 for a low energy and a wide gap. Each was built from chosen groups, with no dangling bond, by Wooten, Winer and Weaire's bond switching on our own rough springs, at a chosen 1.9 g/cm³, so its chemistry is assumed, and a deposited film has more defects. The learned potential PET-MAD-S 1.6 then relaxed each, with or without a brief anneal, and kept whichever of 50 or more local disturbances lowered it, and r²SCAN+rVV10 relaxed it to zero stress. This record uses 3 of them, with their atoms relaxed again in VASP.", "atoms_in_a_cell": {"Si": 36, "N": 22, "C": 28, "H": 54}, "check_against_measurements": "These reactions missed our check against the literature, which is thin, and covers only H₂O and H₂ at Si–O, Ge–O, Si–Si and Si–N. With zero-point energies, r²SCAN+rVV10's lowest energies of reaction were 0.5 to 1.6 eV under four measured enthalpies, in silica, a sodium silicate and amorphous silicon, with one sign right. That mean error of 1.1 eV, or 530% of their size, misses both our first mark of 35% and the looser 0.3 eV that replaced it. Looking afterwards, we found each measured value between our lowest and typical ones, so these quickly made cells' most strained bonds are probably weaker than those that such measurements see. Only two of three measured orders were right, as H₂ came out harder to free from silicon than from its nitride. Two barriers met their mark of 25% on average, which says little: H₂'s release from silicon was 36% too high, and SiO₂'s typical barrier for H₂O matched a value that a model only extrapolates from the growth of cracks.", "known_errors": "In 14 such reactions of small molecules, all four functionals put the top too low against CCSD(T), by 0.16 to 0.23 eV on average (12 to 18%). So their agreement doesn't bound the error, and a rate may be 10³ to 10⁴ times too high at 25 °C, though tunnelling would raise the true one. Their energies of reaction were 0.03 to 0.05 eV off (4 to 8%). At 26 bonds in films, none of them a sulphide or selenide, our second DFT code agreed in r²SCAN+rVV10 to about 0.01 eV (1 to 2%). So did a 2×2×2 mesh, but for In₂O₃ and silicon's Si–Si, where it was 0.05 to 0.08 eV higher (3 to 13%). The search can miss the molecule's lowest pose near a bond, which leaves a barrier too low. The rest is by the learned potential. In a cell twice as wide, tops moved by 0.05 eV on average (3%) and products by 0.08 eV (13%), mostly down. The choice of random bonds leaves a typical value unsure by about 0.2 eV (11% of a top, and 27% of an energy of reaction), and a lowest value depends on these cells' few most strained bonds. In eight cases of silicon's compounds with no metal, a search with twice the effort moved no lowest or median top or energy of reaction by over 0.07 eV (7% of their mean size).", "definitions": "The molecule H–Y splits across one of the film's bonds M–X, to give M–Y and X–H. Here M is Si, X is N, and Y is the molecule's S. Energies over the free gas include the strain of making room in a cell of fixed volume, which a surface would spare, and which can outweigh the bonds' own energies in a dense film or for a large molecule. The molecule reacts alone, inside the film. A second molecule, a surface, a charge or a radical can lower the barrier greatly. Other reactions, as where H goes to an atom that isn't bonded to M, weren't searched, and may be easier or end lower. These products too may lie lower once they have moved further apart. The top is the path's highest saddle, and the barrier counts from the lowest minimum found before it, which is usually the intact molecule near the bond or bound to M. Its way through the film to that minimum isn't included, and may be the slower step. The potential also proposed other forms of the molecule and of the products near the path's two ends, and the ways between those and the path weren't followed. The energy of reaction is that of the products' lowest form found. Where the film relaxed lower once the gas was taken away, energies count from that. Rates are for one bond, by harmonic transition-state theory, with no tunnelling or back reaction. Only the molecule, M, X and X's own H vibrate, none more softly than 60 cm⁻¹. A prefactor goes with the barrier as given, and so holds the zero-point term. The rate at 1 bar is the rate once there times the chance that a molecule is there, in equilibrium with an ideal gas, and free energies have each gas at 1 bar. The film needn't last at these temperatures.", "search": "The cells have 174 such bonds. The potential searched 24 at random, and 24 more whose tops or products were their cell's lowest in a quicker look at the rest. At the random ones it found products that didn't last at 9, a saddle at 8, no path at 5 and other bonds reacting too or instead at 2. Those counts aren't DFT's.", "summary_eV": {"the lowest top over the free gas": {"r²SCAN+rVV10": 0.13, "r²SCAN": 0.44, "rev-vdW-DF2": 0.11, "PBE0-D3(BJ)": 0.06, "note": "Of the 6 bonds studied, the molecule gives products that would hardly last at 1. M and X stay bonded. The path's stretches weren't all joined by saddles' own descents, so it may have a further hump."}, "the barrier at the bond with the lowest top": {"r²SCAN+rVV10": 0.61, "r²SCAN": 0.65, "rev-vdW-DF2": 0.61, "PBE0-D3(BJ)": 0.59, "note": "Of the 6 bonds studied, the molecule gives products that would hardly last at 1. M and X stay bonded. The path's stretches weren't all joined by saddles' own descents, so it may have a further hump."}, "the lowest energy of reaction": {"r²SCAN+rVV10": -1.25, "r²SCAN": -0.96, "rev-vdW-DF2": -1.05, "PBE0-D3(BJ)": -1.31}, "a typical top over the free gas": {"r²SCAN+rVV10": 1.57, "r²SCAN": 1.9, "rev-vdW-DF2": 1.53, "PBE0-D3(BJ)": 1.45, "note": "It's over 3 bonds. The potential found a path of this reaction's own at only 8 of 24 random bonds. M and X stay bonded at 1 of them. A doubt at one of them: With the gas taken from the path's start, the film relaxes to a form 0.56 eV over its first, so energies over the bare film may be too high by as much, and the barrier off by as much."}, "a typical barrier": {"r²SCAN+rVV10": 1.91, "r²SCAN": 1.93, "rev-vdW-DF2": 1.85, "PBE0-D3(BJ)": 1.87, "note": "It's over 3 bonds. The potential found a path of this reaction's own at only 8 of 24 random bonds. M and X stay bonded at 1 of them. A doubt at one of them: With the gas taken from the path's start, the film relaxes to a form 0.56 eV over its first, so energies over the bare film may be too high by as much, and the barrier off by as much."}, "a typical energy of reaction": {"r²SCAN+rVV10": 0.43, "r²SCAN": 0.75, "rev-vdW-DF2": 0.51, "PBE0-D3(BJ)": 0.29, "note": "It's over 3 bonds. The potential found a path of this reaction's own at only 8 of 24 random bonds. M and X stay bonded at 1 of them. A doubt at one of them: With the gas taken from the path's start, the film relaxes to a form 0.56 eV over its first, so energies over the bare film may be too high by as much, and the barrier off by as much."}}, "methods_agree_on": {"the sign of the lowest energy of reaction": true, "the sign of a typical energy of reaction": true, "the order of the bonds' tops": true, "the order of their energies of reaction": true}, "bonds": [{"cell": 1, "atoms_M_and_X": [7, 50], "chosen_for": "being typical", "outcome": "The path has one saddle. The barrier counts from another minimum of the molecule's, which lies 0.54 eV under the path's start. That minimum was found close by in another search, which may not be among these runs. The products' lowest form is 0.45 eV under the path's own end.", "over_the_free_gas_and_the_bare_film_eV": {"before the top": {"r²SCAN+rVV10": -0.49, "r²SCAN": -0.21, "rev-vdW-DF2": -0.5, "PBE0-D3(BJ)": -0.54}, "top": {"r²SCAN+rVV10": 1.21, "r²SCAN": 1.52, "rev-vdW-DF2": 1.15, "PBE0-D3(BJ)": 1.09}, "products": {"r²SCAN+rVV10": 0.22, "r²SCAN": 0.52, "rev-vdW-DF2": 0.33, "PBE0-D3(BJ)": 0.01}}, "barrier_eV": {"r²SCAN+rVV10": 1.69, "r²SCAN": 1.73, "rev-vdW-DF2": 1.65, "PBE0-D3(BJ)": 1.62}, "r²SCAN+rVV10": {"zero-point_energies_to_add_eV": {"before the top": 0.04, "top": -0.01, "products": 0.17}, "top's_imaginary_wavenumber_with_the_rest_of_the_film_held_per_cm": 975, "bare_film": {"M's_neighbours_Å": "H 1.50, N 1.81, C 1.90, C 1.92", "X's_neighbours_Å": "Si 1.78, Si 1.78, Si 1.81", "angles_at_X_from_M_degrees": [109, 123], "distances_Å": {"M–X": 1.81}, "Bader_charges": {"M": 2.77, "X": -2.29}, "gap_at_Γ_eV": {"r²SCAN+rVV10": 3.94, "PBE0-D3(BJ)": 5.49}}, "before the top": {"distances_Å": {"M–X": 1.81, "M–Y": 4.78, "Y–H": 1.34, "X–H": 5.56}, "Bader_charges": {"M": 2.77, "X": -2.29, "Y": 0.03, "H": -0.02}, "Y's_neighbours_Å": "H 1.34, H 1.35", "gap_at_Γ_eV": {"r²SCAN+rVV10": 3.96, "PBE0-D3(BJ)": 5.54}}, "top": {"distances_Å": {"M–X": 1.88, "M–Y": 3.12, "Y–H": 1.73, "X–H": 1.29}, "Bader_charges": {"M": 2.73, "X": -2.12, "Y": -0.44, "H": 0.36}, "gap_at_Γ_eV": {"r²SCAN+rVV10": 3.95, "PBE0-D3(BJ)": 5.53}}, "products": {"distances_Å": {"M–X": 2.47, "M–Y": 2.21, "Y–H": 3.77, "X–H": 1.02}, "Bader_charges": {"M": 2.66, "X": -1.92, "Y": -0.64, "H": 0.4}, "Y's_neighbours_Å": "H 1.34, Si 2.21", "gap_at_Γ_eV": {"r²SCAN+rVV10": 4.02, "PBE0-D3(BJ)": 5.6}}, "atoms_about_M_at_the_top_Å": "Si(M) 0.00 0.00 0.00; H -1.21 0.31 0.80; N(X) -0.12 -1.87 0.13; C 1.24 1.18 0.82; C -0.34 0.42 -1.83; H(H) 1.05 -1.84 -0.41; H 0.31 1.29 -2.03; H 0.79 1.44 1.79; H 2.22 0.73 1.01; Si -2.17 0.82 -1.71; Si -1.56 -2.23 -1.03; S(Y) 2.69 -1.40 -0.74; H 2.92 -1.27 0.58; H 0.57 -2.65 -1.96; H 2.90 1.23 -1.43; Si 0.33 -3.24 1.22; C -0.37 -2.45 -2.50; H 0.35 -1.73 3.05; N 0.11 -2.70 2.84; H 1.75 -3.48 0.93; H 2.38 -0.75 -3.34; H 2.61 -3.10 -2.69; H 3.63 -3.95 -0.23", "rates": {"25 °C": {"log10_prefactor_per_s": 12.3, "log10_rate_once_there_per_s": -16.3, "log10_rate_at_1_bar_per_s": -16.3, "its_range_over_the_methods": [-20.8, -15.1], "free_energy_of_reaction_eV": 0.88}, "400 °C": {"log10_prefactor_per_s": 11.7, "log10_rate_once_there_per_s": -0.9, "log10_rate_at_1_bar_per_s": -4.1, "its_range_over_the_methods": [-6.4, -3.2], "free_energy_of_reaction_eV": 1.51}, "900 °C": {"log10_prefactor_per_s": 11.6, "log10_rate_once_there_per_s": 4.3, "log10_rate_at_1_bar_per_s": 0.1, "its_range_over_the_methods": [-1.3, 0.6], "free_energy_of_reaction_eV": 2.31}}}, "doubts": ["Some of these results are doubtful; see the notes after them."], "notes_on_the_results": {"doubts": ["With the gas taken from the path's start, the film relaxes to a form 0.56 eV over its first, so energies over the bare film may be too high by as much, and the barrier off by as much."]}}, {"cell": 1, "atoms_M_and_X": [16, 51], "chosen_for": "a low top", "outcome": "The path has 2 saddles. The barrier counts from another minimum of the molecule's, which lies 0.05 eV under the path's start. That minimum was found close by in another search, which may not be among these runs. M and X stay bonded in the products.", "over_the_free_gas_and_the_bare_film_eV": {"before the top": {"r²SCAN+rVV10": -0.49, "r²SCAN": -0.21, "rev-vdW-DF2": -0.5, "PBE0-D3(BJ)": -0.54}, "top": {"r²SCAN+rVV10": 0.13, "r²SCAN": 0.44, "rev-vdW-DF2": 0.11, "PBE0-D3(BJ)": 0.06}, "products": {"r²SCAN+rVV10": -0.4, "r²SCAN": -0.09, "rev-vdW-DF2": -0.33, "PBE0-D3(BJ)": -0.56}}, "barrier_eV": {"r²SCAN+rVV10": 0.61, "r²SCAN": 0.65, "rev-vdW-DF2": 0.61, "PBE0-D3(BJ)": 0.59}, "r²SCAN+rVV10": {"zero-point_energies_to_add_eV": {"before the top": 0.05, "top": 0.13, "products": 0.2}, "top's_imaginary_wavenumber_with_the_rest_of_the_film_held_per_cm": 6, "each_step's_start,_saddle_and_end_over_the_path's_start,_at_the_search's_settings,_eV": [[0.0, 0.54, 0.48], [0.54, 0.58, 0.06]], "bare_film": {"M's_neighbours_Å": "N 1.77, N 1.80, C 1.89, C 1.92", "X's_neighbours_Å": "H 1.02, Si 1.77, Si 1.78", "angles_at_X_from_M_degrees": [116, 118], "distances_Å": {"M–X": 1.77}, "Bader_charges": {"M": 2.87, "X": -1.93}, "gap_at_Γ_eV": {"r²SCAN+rVV10": 3.94, "PBE0-D3(BJ)": 5.49}}, "before the top": {"distances_Å": {"M–X": 1.76, "M–Y": 4.34, "Y–H": 1.34, "X–H": 4.46}, "Bader_charges": {"M": 2.87, "X": -1.96, "Y": 0.03, "H": -0.02}, "Y's_neighbours_Å": "H 1.34, H 1.35", "gap_at_Γ_eV": {"r²SCAN+rVV10": 3.96, "PBE0-D3(BJ)": 5.54}}, "top": {"distances_Å": {"M–X": 1.91, "M–Y": 3.14, "Y–H": 2.32, "X–H": 1.05}, "Bader_charges": {"M": 2.8, "X": -1.73, "Y": -0.6, "H": 0.48}, "gap_at_Γ_eV": {"r²SCAN+rVV10": 3.31, "PBE0-D3(BJ)": 4.78}}, "products": {"distances_Å": {"M–X": 2.14, "M–Y": 2.23, "Y–H": 2.72, "X–H": 1.02}, "Bader_charges": {"M": 2.8, "X": -1.64, "Y": -0.59, "H": 0.44}, "Y's_neighbours_Å": "H 1.35, Si 2.23", "gap_at_Γ_eV": {"r²SCAN+rVV10": 3.97, "PBE0-D3(BJ)": 5.53}}, "atoms_about_M_at_the_top_Å": "Si(M) 0.00 0.00 0.00; N 0.99 0.73 1.29; C 0.81 0.23 -1.69; N(X) -0.79 -1.27 1.18; C -1.73 0.71 -0.45; H 0.04 0.87 -2.15; H(H) 0.03 -1.88 1.43; H -2.29 -0.21 -0.66; H -1.36 -1.94 0.65; Si 2.06 1.57 -1.38; Si 0.10 1.86 2.29; S(Y) 1.38 -2.82 -0.20; Si -1.79 -0.62 2.63; H 2.76 -1.20 1.69; H 2.52 -2.70 0.49; H -3.18 -1.98 0.61; H -0.92 -4.21 -0.66; H 2.94 -2.18 -2.47; C -2.37 -2.22 3.50; H -1.46 -4.21 1.96", "rates": {"25 °C": {"log10_prefactor_per_s": 10.3, "log10_rate_once_there_per_s": 0.0, "log10_rate_at_1_bar_per_s": -0.1, "its_range_over_the_methods": [-4.6, 0.3], "free_energy_of_reaction_eV": 0.28}, "400 °C": {"log10_prefactor_per_s": 11.0, "log10_rate_once_there_per_s": 6.4, "log10_rate_at_1_bar_per_s": 3.2, "its_range_over_the_methods": [0.8, 3.7], "free_energy_of_reaction_eV": 0.92}, "900 °C": {"log10_prefactor_per_s": 11.1, "log10_rate_once_there_per_s": 8.5, "log10_rate_at_1_bar_per_s": 4.2, "its_range_over_the_methods": [2.9, 4.5], "free_energy_of_reaction_eV": 1.73}}}, "doubts": ["Some of these results are doubtful; see the notes after them."], "notes_on_the_results": {"doubts": ["The path's stretches weren't all joined by saddles' own descents, so it may have a further hump."]}}, {"cell": 2, "atoms_M_and_X": [11, 45], "chosen_for": "low products", "outcome": "The path has one saddle.", "over_the_free_gas_and_the_bare_film_eV": {"before the top": {"r²SCAN+rVV10": -0.42, "r²SCAN": -0.12, "rev-vdW-DF2": -0.39, "PBE0-D3(BJ)": -0.45}, "top": {"r²SCAN+rVV10": 3.99, "r²SCAN": 4.34, "rev-vdW-DF2": 3.86, "PBE0-D3(BJ)": 3.83}, "products": {"r²SCAN+rVV10": -1.25, "r²SCAN": -0.96, "rev-vdW-DF2": -1.05, "PBE0-D3(BJ)": -1.31}}, "barrier_eV": {"r²SCAN+rVV10": 4.42, "r²SCAN": 4.46, "rev-vdW-DF2": 4.25, "PBE0-D3(BJ)": 4.28}, "r²SCAN+rVV10": {"zero-point_energies_to_add_eV": {"before the top": 0.05, "top": 0.01, "products": 0.16}, "top's_imaginary_wavenumber_with_the_rest_of_the_film_held_per_cm": 1261, "bare_film": {"M's_neighbours_Å": "N 1.71, N 1.73, N 1.73, N 1.79", "X's_neighbours_Å": "Si 1.73, Si 1.73, Si 1.79", "angles_at_X_from_M_degrees": [112, 127], "distances_Å": {"M–X": 1.79}, "Bader_charges": {"M": 3.08, "X": -2.32}, "gap_at_Γ_eV": {"r²SCAN+rVV10": 3.89, "PBE0-D3(BJ)": 5.46}}, "before the top": {"distances_Å": {"M–X": 1.79, "M–Y": 3.8, "Y–H": 1.34, "X–H": 4.97}, "Bader_charges": {"M": 3.08, "X": -2.32, "Y": 0.07, "H": -0.03}, "Y's_neighbours_Å": "H 1.34, H 1.34", "gap_at_Γ_eV": {"r²SCAN+rVV10": 3.88, "PBE0-D3(BJ)": 5.47}}, "top": {"distances_Å": {"M–X": 1.94, "M–Y": 2.38, "Y–H": 1.67, "X–H": 1.38}, "Bader_charges": {"M": 3.03, "X": -2.17, "Y": -0.46, "H": 0.35}, "gap_at_Γ_eV": {"r²SCAN+rVV10": 3.73, "PBE0-D3(BJ)": 5.38}}, "products": {"distances_Å": {"M–X": 3.22, "M–Y": 2.19, "Y–H": 5.02, "X–H": 1.01}, "Bader_charges": {"M": 3.02, "X": -2.01, "Y": -0.65, "H": 0.45}, "Y's_neighbours_Å": "H 1.35, Si 2.19", "gap_at_Γ_eV": {"r²SCAN+rVV10": 3.92, "PBE0-D3(BJ)": 5.48}}, "atoms_about_M_at_the_top_Å": "Si(M) 0.00 0.00 0.00; N 1.09 -0.73 1.15; N 1.25 0.62 -1.06; N -1.31 0.08 -1.19; N(X) -0.96 1.28 1.10; H(H) -1.59 0.05 1.12; H -1.12 -0.44 -2.04; S(Y) -1.40 -1.61 1.06; H 0.85 -1.64 1.53; Si -1.70 1.69 -1.62; Si 1.78 0.25 2.38; Si 1.09 2.21 -1.69; H -2.50 -1.61 0.33; Si -0.57 2.94 0.54; N -0.43 2.79 -1.15; Si -1.08 1.47 2.85; N 0.56 1.08 3.34; N 0.90 3.34 1.34; H -2.61 -2.26 -1.49; N -4.00 0.27 0.60; H -1.60 3.96 0.78; C -2.70 0.60 3.50; H -4.38 -0.67 0.65; H -3.74 -2.04 1.86; H -3.38 3.02 1.10; Si -4.11 1.03 2.20; C -3.52 -2.31 2.89", "rates": {"25 °C": {"log10_prefactor_per_s": 11.9, "log10_rate_once_there_per_s": -62.7, "log10_rate_at_1_bar_per_s": -63.4, "its_range_over_the_methods": [-69.1, -60.8], "free_energy_of_reaction_eV": -0.62}, "400 °C": {"log10_prefactor_per_s": 11.3, "log10_rate_once_there_per_s": -21.8, "log10_rate_at_1_bar_per_s": -25.6, "its_range_over_the_methods": [-28.2, -24.4], "free_energy_of_reaction_eV": 0.0}, "900 °C": {"log10_prefactor_per_s": 11.1, "log10_rate_once_there_per_s": -7.9, "log10_rate_at_1_bar_per_s": -12.5, "its_range_over_the_methods": [-14.0, -11.8], "free_energy_of_reaction_eV": 0.77}}}}, {"cell": 2, "atoms_M_and_X": [11, 58], "chosen_for": "a low top", "outcome": "The path has one saddle. With the rest of the film held, the reacting atoms have no unstable vibration at the top, so their softest stands in for it, and any rate is rougher. M and X stay bonded in the products.", "over_the_free_gas_and_the_bare_film_eV": {"before the top": {"r²SCAN+rVV10": -0.41, "r²SCAN": -0.1, "rev-vdW-DF2": -0.38, "PBE0-D3(BJ)": -0.46}, "top": {"r²SCAN+rVV10": 0.14, "r²SCAN": 0.47, "rev-vdW-DF2": 0.17, "PBE0-D3(BJ)": 0.06}, "products": {"r²SCAN+rVV10": 0.13, "r²SCAN": 0.46, "rev-vdW-DF2": 0.17, "PBE0-D3(BJ)": 0.03}}, "barrier_eV": {"r²SCAN+rVV10": 0.55, "r²SCAN": 0.58, "rev-vdW-DF2": 0.55, "PBE0-D3(BJ)": 0.52}, "r²SCAN+rVV10": {"zero-point_energies_to_add_eV": {"before the top": 0.06, "top": 0.15, "products": 0.18}, "bare_film": {"M's_neighbours_Å": "N 1.71, N 1.73, N 1.73, N 1.79", "X's_neighbours_Å": "H 1.02, Si 1.71, Si 1.76", "angles_at_X_from_M_degrees": [112, 127], "distances_Å": {"M–X": 1.71}, "Bader_charges": {"M": 3.08, "X": -2.01}, "gap_at_Γ_eV": {"r²SCAN+rVV10": 3.89, "PBE0-D3(BJ)": 5.46}}, "before the top": {"distances_Å": {"M–X": 1.71, "M–Y": 3.89, "Y–H": 1.35, "X–H": 2.28}, "Bader_charges": {"M": 3.08, "X": -1.99, "Y": 0.06, "H": 0.0}, "Y's_neighbours_Å": "H 1.34, H 1.35", "gap_at_Γ_eV": {"r²SCAN+rVV10": 3.92, "PBE0-D3(BJ)": 5.5}}, "top": {"distances_Å": {"M–X": 1.82, "M–Y": 2.8, "Y–H": 2.26, "X–H": 1.04}, "Bader_charges": {"M": 3.0, "X": -1.76, "Y": -0.56, "H": 0.46}, "gap_at_Γ_eV": {"r²SCAN+rVV10": 3.62, "PBE0-D3(BJ)": 5.18}}, "products": {"distances_Å": {"M–X": 1.85, "M–Y": 2.54, "Y–H": 2.34, "X–H": 1.03}, "Bader_charges": {"M": 2.98, "X": -1.72, "Y": -0.56, "H": 0.45}, "Y's_neighbours_Å": "H 1.34, Si 2.54", "gap_at_Γ_eV": {"r²SCAN+rVV10": 3.85, "PBE0-D3(BJ)": 5.43}}, "atoms_about_M_at_the_top_Å": "Si(M) 0.00 0.00 0.00; N -1.41 0.00 -0.98; N 1.33 0.51 -0.98; N(X) 0.88 -0.83 1.36; N -0.72 1.31 1.09; H(H) 1.40 -1.56 0.84; H -1.32 -0.66 -1.76; H 0.27 -1.44 1.94; Si -1.61 1.64 -1.56; H -1.62 -1.84 1.34; S(Y) 0.33 -2.67 -0.81; H -2.89 -0.20 0.36; Si 1.23 2.10 -1.65; N -0.29 2.71 -1.14; Si -0.36 2.93 0.55; Si 1.87 0.19 2.51; H -0.40 -3.21 0.18; H 1.03 -1.41 -2.96; N 2.97 1.16 1.59; N 0.64 0.99 3.40; H 3.41 -1.62 0.22; H -2.22 -2.54 -1.76; C 3.92 -0.81 -0.32; H 2.41 -2.46 -2.80; N 2.43 -1.07 3.56; H 2.90 -3.53 1.35", "rates": {"25 °C": {"log10_prefactor_per_s": 9.9, "log10_rate_once_there_per_s": 0.7, "log10_rate_at_1_bar_per_s": -0.4, "its_range_over_the_methods": [-6.0, 0.8], "free_energy_of_reaction_eV": 0.78}, "400 °C": {"log10_prefactor_per_s": 10.6, "log10_rate_once_there_per_s": 6.5, "log10_rate_at_1_bar_per_s": 2.3, "its_range_over_the_methods": [-0.2, 2.9], "free_energy_of_reaction_eV": 1.39}, "900 °C": {"log10_prefactor_per_s": 10.8, "log10_rate_once_there_per_s": 8.4, "log10_rate_at_1_bar_per_s": 3.4, "its_range_over_the_methods": [2.0, 3.7], "free_energy_of_reaction_eV": 2.17}}}, "doubts": ["Some of these results are doubtful; see the notes after them."], "notes_on_the_results": {"doubts": ["The path's stretches weren't all joined by saddles' own descents, so it may have a further hump.", "With the final settings the products lie 0.01 eV under the top, so they would hardly last, and this top doesn't count as the lowest."]}}, {"cell": 3, "atoms_M_and_X": [7, 44], "chosen_for": "being typical", "outcome": "The path has one saddle. The barrier counts from another minimum of the molecule's, which lies 0.07 eV under the path's start.", "over_the_free_gas_and_the_bare_film_eV": {"before the top": {"r²SCAN+rVV10": -0.22, "r²SCAN": 0.11, "rev-vdW-DF2": -0.19, "PBE0-D3(BJ)": -0.31}, "top": {"r²SCAN+rVV10": 1.99, "r²SCAN": 2.34, "rev-vdW-DF2": 1.94, "PBE0-D3(BJ)": 1.85}, "products": {"r²SCAN+rVV10": 0.23, "r²SCAN": 0.56, "rev-vdW-DF2": 0.33, "PBE0-D3(BJ)": 0.12}}, "barrier_eV": {"r²SCAN+rVV10": 2.21, "r²SCAN": 2.23, "rev-vdW-DF2": 2.13, "PBE0-D3(BJ)": 2.16}, "r²SCAN+rVV10": {"zero-point_energies_to_add_eV": {"before the top": 0.07, "top": 0.0, "products": 0.14}, "top's_imaginary_wavenumber_with_the_rest_of_the_film_held_per_cm": 1437, "bare_film": {"M's_neighbours_Å": "N 1.75, C 1.87, C 1.91, C 1.96", "X's_neighbours_Å": "Si 1.72, Si 1.73, Si 1.75", "angles_at_X_from_M_degrees": [119, 143], "distances_Å": {"M–X": 1.75}, "Bader_charges": {"M": 2.8, "X": -2.32}, "gap_at_Γ_eV": {"r²SCAN+rVV10": 4.08, "PBE0-D3(BJ)": 5.67}}, "before the top": {"distances_Å": {"M–X": 1.75, "M–Y": 4.37, "Y–H": 1.36, "X–H": 4.83}, "Bader_charges": {"M": 2.79, "X": -2.32, "Y": -0.06, "H": 0.06}, "Y's_neighbours_Å": "H 1.35, H 1.36", "gap_at_Γ_eV": {"r²SCAN+rVV10": 4.09, "PBE0-D3(BJ)": 5.67}}, "top": {"distances_Å": {"M–X": 1.85, "M–Y": 2.43, "Y–H": 1.72, "X–H": 1.45}, "Bader_charges": {"M": 2.69, "X": -2.17, "Y": -0.39, "H": 0.32}, "gap_at_Γ_eV": {"r²SCAN+rVV10": 3.96, "PBE0-D3(BJ)": 5.48}}, "products": {"distances_Å": {"M–X": 2.78, "M–Y": 2.22, "Y–H": 4.28, "X–H": 1.01}, "Bader_charges": {"M": 2.64, "X": -2.0, "Y": -0.63, "H": 0.44}, "Y's_neighbours_Å": "H 1.34, Si 2.22", "gap_at_Γ_eV": {"r²SCAN+rVV10": 3.97, "PBE0-D3(BJ)": 5.57}}, "atoms_about_M_at_the_top_Å": "Si(M) 0.00 0.00 0.00; N(X) -1.51 -0.93 0.52; C 0.02 1.83 -0.60; C -0.10 -0.74 -1.78; H(H) -0.37 -1.83 0.52; C 0.61 0.14 2.01; S(Y) 1.29 -2.05 0.16; H 0.76 -0.44 -2.40; H 1.70 -0.03 1.93; H -0.10 -1.84 -1.79; H 2.83 0.92 0.05; Si -2.44 -0.12 1.82; H 1.73 -2.25 1.42; Si -0.13 -1.38 2.90; H -0.50 -2.55 2.05; C -2.51 1.68 1.39; Si -3.10 -1.38 -0.16; C -3.29 -0.44 -1.74; C -1.88 -0.86 3.41; H -0.42 -4.12 0.27; N -3.98 -0.74 1.22; H -0.02 -4.23 -1.43; H 2.64 -3.83 -1.03", "rates": {"25 °C": {"log10_prefactor_per_s": 13.2, "log10_rate_once_there_per_s": -24.2, "log10_rate_at_1_bar_per_s": -29.1, "its_range_over_the_methods": [-35.1, -26.8], "free_energy_of_reaction_eV": 0.84}, "400 °C": {"log10_prefactor_per_s": 12.5, "log10_rate_once_there_per_s": -4.0, "log10_rate_at_1_bar_per_s": -10.4, "its_range_over_the_methods": [-13.0, -9.4], "free_energy_of_reaction_eV": 1.43}, "900 °C": {"log10_prefactor_per_s": 12.3, "log10_rate_once_there_per_s": 2.8, "log10_rate_at_1_bar_per_s": -3.8, "its_range_over_the_methods": [-5.3, -3.2], "free_energy_of_reaction_eV": 2.16}}}}, {"cell": 3, "atoms_M_and_X": [20, 58], "chosen_for": "being typical", "outcome": "The path has one saddle. M and X stay bonded in the products.", "over_the_free_gas_and_the_bare_film_eV": {"before the top": {"r²SCAN+rVV10": -0.33, "r²SCAN": -0.01, "rev-vdW-DF2": -0.27, "PBE0-D3(BJ)": -0.42}, "top": {"r²SCAN+rVV10": 1.5, "r²SCAN": 1.83, "rev-vdW-DF2": 1.49, "PBE0-D3(BJ)": 1.41}, "products": {"r²SCAN+rVV10": 0.84, "r²SCAN": 1.17, "rev-vdW-DF2": 0.86, "PBE0-D3(BJ)": 0.73}}, "barrier_eV": {"r²SCAN+rVV10": 1.83, "r²SCAN": 1.84, "rev-vdW-DF2": 1.76, "PBE0-D3(BJ)": 1.84}, "r²SCAN+rVV10": {"zero-point_energies_to_add_eV": {"before the top": 0.09, "top": 0.13, "products": 0.2}, "top's_imaginary_wavenumber_with_the_rest_of_the_film_held_per_cm": 158, "bare_film": {"M's_neighbours_Å": "N 1.73, N 1.74, C 1.86, C 1.88", "X's_neighbours_Å": "H 1.01, Si 1.72, Si 1.73", "angles_at_X_from_M_degrees": [121, 123], "distances_Å": {"M–X": 1.73}, "Bader_charges": {"M": 2.97, "X": -1.98}, "gap_at_Γ_eV": {"r²SCAN+rVV10": 4.08, "PBE0-D3(BJ)": 5.67}}, "before the top": {"distances_Å": {"M–X": 1.72, "M–Y": 4.7, "Y–H": 1.34, "X–H": 3.42}, "Bader_charges": {"M": 2.97, "X": -2.01, "Y": 0.02, "H": 0.0}, "Y's_neighbours_Å": "H 1.34, H 1.35", "gap_at_Γ_eV": {"r²SCAN+rVV10": 4.1, "PBE0-D3(BJ)": 5.69}}, "top": {"distances_Å": {"M–X": 1.88, "M–Y": 2.99, "Y–H": 2.05, "X–H": 1.06}, "Bader_charges": {"M": 2.84, "X": -1.76, "Y": -0.53, "H": 0.48}, "gap_at_Γ_eV": {"r²SCAN+rVV10": 3.64, "PBE0-D3(BJ)": 5.12}}, "products": {"distances_Å": {"M–X": 2.09, "M–Y": 2.22, "Y–H": 2.76, "X–H": 1.03}, "Bader_charges": {"M": 2.86, "X": -1.61, "Y": -0.64, "H": 0.43}, "Y's_neighbours_Å": "H 1.34, Si 2.22", "gap_at_Γ_eV": {"r²SCAN+rVV10": 4.08, "PBE0-D3(BJ)": 5.68}}, "atoms_about_M_at_the_top_Å": "Si(M) 0.00 0.00 0.00; N 1.14 -1.01 0.86; C -1.59 0.37 0.93; N(X) -0.78 -1.40 -0.98; C 0.86 1.70 -0.08; H(H) -1.14 -0.82 -1.79; H -1.57 -1.76 -0.42; H 0.40 2.31 0.71; H -2.35 0.70 0.21; H -1.98 -0.51 1.44; H -1.48 1.17 1.67; H 0.69 2.21 -1.03; H 0.73 0.93 2.59; Si 1.68 -0.17 2.29; S(Y) -0.15 0.57 -2.93; H -0.80 1.71 -2.63; Si -0.03 -2.85 -1.77; H -2.56 -0.39 -2.94; H 0.13 -2.44 -3.18; H 2.57 1.20 -2.94; N -1.32 -3.98 -1.60; C -3.66 -0.43 -2.93; H 1.08 2.49 -4.42", "rates": {"25 °C": {"log10_prefactor_per_s": 11.8, "log10_rate_once_there_per_s": -19.1, "log10_rate_at_1_bar_per_s": -22.7, "its_range_over_the_methods": [-28.3, -21.3], "free_energy_of_reaction_eV": 1.52}, "400 °C": {"log10_prefactor_per_s": 12.2, "log10_rate_once_there_per_s": -1.5, "log10_rate_at_1_bar_per_s": -7.5, "its_range_over_the_methods": [-9.9, -6.8], "free_energy_of_reaction_eV": 2.17}, "900 °C": {"log10_prefactor_per_s": 12.3, "log10_rate_once_there_per_s": 4.4, "log10_rate_at_1_bar_per_s": -2.1, "its_range_over_the_methods": [-3.5, -1.7], "free_energy_of_reaction_eV": 2.99}}}}], "run_times": ["r²SCAN+rVV10 relaxation of the film alone, in VASP, 3 runs (140 atoms): 214 to 271 s each on 16 vCPUs (AMD EPYC, Intel Xeon).", "a search for the reaction's paths with the learned potential PET-MAD and D3(BJ), 3 runs (143 atoms): 7,933 to 9,234 s each on 8 vCPUs (AMD EPYC).", "r²SCAN+rVV10 search for the saddle and its two sides, in VASP, with the learned potential PET-MAD choosing the steps, 6 runs (143 atoms): 1,234 to 8,743 s each on 16 vCPUs (AMD EPYC, Intel Xeon).", "r²SCAN+rVV10 relaxation of the products, in VASP, with the learned potential PET-MAD choosing the steps, 6 runs (143 atoms): 197 to 300 s each on 16 vCPUs (AMD EPYC, Intel Xeon).", "single points in r²SCAN+rVV10, then rev-vdW-DF2, then r²SCAN, then PBE0-D3(BJ), in VASP, 21 runs (3 to 143 atoms): 213 to 1,331 s each on 16 vCPUs (AMD EPYC, Intel Xeon).", "r²SCAN+rVV10 vibrations of the reacting atoms, by finite differences, in VASP, 24 runs (140 to 143 atoms): 591 to 2,756 s each on 16 vCPUs (AMD EPYC, Intel Xeon).", "r²SCAN+rVV10 single points with no spin, opposed spins and as a triplet, in VASP, 12 runs (143 atoms): 272 to 1,304 s each on 16 vCPUs (AMD EPYC, Intel Xeon).", "r²SCAN+rVV10 relaxation of the film once the gas is taken out, in VASP, with the learned potential PET-MAD choosing the steps, 6 runs (140 atoms): 166 to 313 s each on 16 vCPUs (AMD EPYC, Intel Xeon).", "r²SCAN+rVV10 relaxation and vibrations of the free gas, in VASP (3 atoms): 383 s on 16 vCPUs (AMD EPYC)."]}